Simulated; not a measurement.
{"formula": "RbMoO3(IO3)", "space_group": "Pna2_1", "property": "elastic stiffness", "method": {"name": "r²SCAN, from the stresses under strains of about 1% with the atoms relaxed, at 0 K", "program": "dft", "known_error": "In our tests of r²SCAN on semiconductors and insulators without moments, the bulk modulus was typically 6% from the measured one (167 crystals), and the shear modulus 4%, mostly too high (57)."}, "notes": ["The constants are the independent ones, in Voigt's notation, with x along a and y in the plane of a and b.", "The first three moduli are a polycrystal's, as Hill's means of Reuss's and Voigt's bounds, and they give the sound speeds and the Debye temperature. The hydrostatic bulk modulus is a single crystal's, in the limit of zero pressure. The minimum conductivity is Cahill's estimate of what vibrations alone would carry in the same solid fully disordered, at high temperature, and isn't the crystal's.", "An elastically stable crystal can still have unstable vibrations.", "The values leave out spin–orbit coupling.", "The remaining notes are on the crystal's structure and ground state.", "The gap in r²SCAN is typically 20 to 30% too narrow, by our tests."], "structure": {"cell": {"a": 7.744, "b": 10.315, "c": 7.38}, "sites": [["Rb", "4a", 0.0198, 0.1193, 0], ["Mo", "4a", 0.0073, 0.4697, 0.2326], ["I", "4a", 0.2219, 0.7407, 0.0678], ["O", "4a", 0.0611, 0.5183, 0.9744], ["O", "4a", 0.0717, 0.1556, 0.5623], ["O", "4a", 0.1319, 0.6516, 0.6687], ["O", "4a", 0.1359, 0.6596, 0.2705], ["O", "4a", 0.2016, 0.3916, 0.2653], ["O", "4a", 0.2193, 0.39, 0.684]], "relaxed_in": "r²SCAN", "starting_structure": "a measured one from the Crystallography Open Database"}, "values": {"bulk_modulus_GPa": 35.4, "shear_modulus_GPa": 18.9, "young_modulus_GPa": 48.2, "poisson_ratio": 0.27, "elastically_stable": true, "elastic_constants_GPa": {"C11": 50.7, "C12": 18.5, "C13": 17.4, "C22": 68.6, "C23": 21.5, "C33": 95.3, "C44": 21.9, "C55": 16.0, "C66": 10.8}, "density_g_per_cm3": 4.55, "hydrostatic_bulk_modulus_GPa": 34.3, "bulk_modulus_bounds_GPa": [34.3, 36.6], "shear_modulus_bounds_GPa": [17.6, 20.2], "universal_anisotropy_index": 0.8, "bulk_over_shear_modulus": 1.87, "young_moduli_along_x_y_z_GPa": [44.2, 59.3, 85.6], "linear_compressibilities_along_x_y_z_per_TPa": [14.5, 8.83, 5.85], "longitudinal_sound_speed_km_per_s": 3.65, "transverse_sound_speed_km_per_s": 2.04, "mean_sound_speed_km_per_s": 2.27, "debye_temperature_K": 266, "minimum_lattice_thermal_conductivity_W_per_m_K": 0.67}, "ground_state": {"method": "r²SCAN", "program": "dft", "energy_above_hull_meV_per_atom": 0, "magnetic_order": "none"}, "run_times": {"this_property": ["r²SCAN relaxation in a fixed cell for the elastic constants, 7 runs (36 atoms, 36 k-points): from 34 s (5 steps) to 73 s (8 steps) on 16 vCPUs (AMD EPYC), summing to 6.3 min."]}}